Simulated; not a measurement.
{"formula": "Co21Ga2B6", "space_group": "Fm-3m", "property": "a calculation that gave no result", "of": {"calculation": "a search for hops in a learned potential", "settings": {"ion": "Co", "by": "interstitial"}}, "method": {"name": "a search for hops in a learned potential, for the crystal as relaxed in r²SCAN", "program": "UPET 0.3.1, and the DFT code"}, "notes": ["The remaining notes are on the crystal's structure and ground state.", "r²SCAN puts the magnetic metals Cr, Fe and Co too low in energy beside many of their compounds, so one that has been made can seem unstable, most of all where that element is among its competing phases.", "r²SCAN can give a metal moments that are too large, or that the real one lacks, and can choose the wrong order."], "structure": {"cell": {"a": 10.395}, "sites": [["Co", "4a", 0, 0, 0], ["Co", "32f", 0.3818, 0.3818, 0.3818], ["Co", "48h", 0, 0.1703, 0.1703], ["Ga", "8c", 0.25, 0.25, 0.25], ["B", "24e", 0.2779, 0, 0]], "relaxed_in": "r²SCAN", "starting_structure": "a calculated one from the Materials Project"}, "ground_state": {"method": "r²SCAN", "program": "dft", "energy_above_hull_meV_per_atom": 33, "magnetic_order": "ferromagnetic"}, "notes_on_the_results": {"notes": ["No barrier is given for interstitial Co, since the search in the learned potential failed to reach the saddle of a hop that may decide the barrier. So DFT had no sound path to calculate. The search ran in the learned potential PET-OMat, in a supercell of 116 atoms that repeats every 10.4 Å, with the crystal's lattice held. The interstitial and its saddles were then relaxed again in a cell of 232 atoms (14.7 Å), whose energies are given. The interstitial can rest in several forms. Form A is at (0.50, 0.50, 0.50), with 8 Co at 2.27 Å and 6 B at 2.29 Å. Form B, which is 1.56 eV higher, is a pair of Co atoms 2.09 Å apart that share one Co3 site. Form C, which is 1.69 eV higher, is at (0.14, 0.36, 0.36), with 5 Co at 2.11 to 2.45 Å, 1 more Co at 2.47 Å, 1 Ga at 2.26 Å and 3 B at 2.49 to 2.53 Å. Energies are counted from the interstitial's lowest form. The interstitial's lowest hops are one from form B to form C, of 1.04 Å, with its saddle at 1.69 eV; one from form A to form C, in which 2 atoms move together, by 2.49 and 2.13 Å, at 2.09 eV; one from form A to form B, in which 3 atoms move together, by 2.29, 2.13 and 1.04 Å, at 2.09 eV; one from form A to form B, in which 3 atoms move together, by 3.01, 2.13 and 1.04 Å, at 2.09 eV. Of 36 candidate hops, 14 were followed to a saddle, and 10 of those proved to be several hops in a row. The search dropped 3 of the 36 beforehand, for lying over about 5 eV halfway or for sliding to another resting place. As the potential relaxes them, without DFT, the hops that it followed to a saddle cross the crystal in all three directions at 2.09 eV, which is at best an upper limit. That figure doesn't count as a value. Halfway along, and roughly relaxed by the potential in the smaller cell, one hop whose saddle wasn't reached lies at 2.13 eV. The search broke down there, so that is no result. Every barrier, place, length and energy here, but the perfect crystal's, comes from structures that the learned potential relaxed and DFT didn't. Fixed settings of the search for hops, unless a run says otherwise: BFGS relaxes the defect's forms to 0.015 eV/Å or for 150 steps, whichever comes first. Each hop is first relaxed halfway along, in up to 5 of the roomiest ways past the atoms in between. Only hops that may bear on a barrier, and a few more, get a band, by one of those ways. Another way gets one only if its middle lies below that band's top, so a lower way can be missed. A band starts with 5 to 9 images between its ends, and has springs of 1 eV/Å² and the improved tangent. FIRE moves it to 0.3 eV/Å or for 25 steps, and then, with its top image climbing and looser limits for the others, to 0.04 eV/Å or for 80 steps. A band that passes a resting place is split there. A top image that hasn't settled is then moved on its own, by BFGS. A hop is given up if its ends relax to other places, if over 0.12 eV/Å is left on its top image, or if an atom jumps over 2.2 Å between images. In a larger cell BFGS relaxes each form and saddle to 0.01 eV/Å or for 110 steps, with a saddle kept from moving along its unstable mode, or along its band if none is found. It counts as lost there if its fastest atom's distance to one of its 4 nearest neighbours changes by over 0.3 Å. Any band still running 120 minutes into the search is stopped, and so is any relaxation at 180 minutes. Fixed settings of the denser bands in PET-OMat: up to 12 hops that still have no saddle, and may decide the easiest path or the barrier that was asked for, get such bands from two starts, and keep the lower. Those have 7 to 35 images between their ends, whatever number the run has set, and springs of 5 eV/Å². FIRE moves them whole for up to 250 steps, and only then do their top images climb, by BFGS. They are given up 220 minutes into the search, and in this potential the search's other two limits on time are 180 minutes longer than usual. Within one search, any second potential only recalculates the energies, with no atom moved, and its figures aren't given here."]}, "run_times": {"this_calculation": ["The learned potential PET-OMat, relaxations and nudged elastic bands for an interstitial's hops, then single points of the smaller cell in MACE-MPA-0 (117 atoms, at least 14 paths, minima and saddles relaxed again with 233 atoms): 48 min on 16 vCPUs (Intel Xeon)."]}}